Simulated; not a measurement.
{"material": "amorphous Si₆₉B₃₁ oxide", "family": "silicate glasses and oxynitrides", "design": {"base": "Si", "second": "B", "second_percent": 31, "third": null, "third_percent": 0, "fourth": null, "fourth_percent": 0, "nitrogen": 0}, "nominal_atomic_percent": {"B": 10.9, "O": 64.85, "Si": 24.25}, "method": "One cell of this glass, which learned potentials quenched from the melt and DFT then relaxed. One cell's values scatter about the glass's. Springs kept the hot anions from pairing. So fast a quench leaves more disorder than a real glass has, and the composition may really crystallise or unmix. VASP then calculated the cells in r²SCAN+rVV10 at one k-point, without spin. A cell counts as relaxed if no force is over 0.15 eV/Å. A learned potential proposes how the ions follow a strain or a field, and directions in which it slides are pinned. That can leave one cell's modulus a fifth too high. The moduli are Voigt's averages, an upper bound. Neighbours are counted within 1.32 times the cation's usual distance to its three nearest anions, and their means are over the cations. The mean bond length averages each kind of bond's median. The formation energy is from the elements' crystals and molecules, whose runs had their own cutoff and k-meshes, with no correction. The electrons' responses are plain r²SCAN's. The spectrum is of independent electrons on a finer mesh, with the empty bands raised by HSE06's shift. Tauc's line is fitted where α is 30,000 to 200,000 per cm, and no gap is given where it ends well below the cells' lowest transitions. The index is at 633 nm, from ε∞ in a finite field, with that spectrum's dispersion.", "check_against_measurements": {"summary": "Against measurements on dense films and bulk glasses of oxides and oxynitrides, this method's mean error, and its root-mean-square error in a change, were: density 1% low and 5% (45 cases); Young's modulus 18% low and 21% (29 cases); index 1% high and 3% (34 cases); dielectric constant κ 3% low and 37% (76 cases); Tauc gap 13% low and 23% (31 cases, and 1 with no value). Over amorphous materials of all sorts, they were 1% high and 2% for 50 bond lengths, and 1% high and 13% for 53 coordination numbers. No formation energy or thermal conductivity was compared.", "properties": {"density": {"bar": "met", "least_change_taken_as_resolved": "12%"}, "Young's modulus": {"bar": "missed, with an error in a change of 21% (23% among films), against a bar of 11% and 64% for predicting no change", "least_change_taken_as_resolved": "26%"}, "refractive index": {"bar": "missed, with an error in a change of 4.1% among films, against a bar of 3.5% and 19% for predicting no change", "least_change_taken_as_resolved": "7%"}, "dielectric constant κ": {"bar": "missed, with an error in a change of 37% (45% among films), against a bar of 15% and 90% for predicting no change", "least_change_taken_as_resolved": "57%"}, "Tauc gap": {"bar": "missed, with an error in a change of 23%, against a bar of 9% and 39% for predicting no change", "least_change_taken_as_resolved": "26%"}, "mean bond length": {"bar": "missed, with an error in a change of 2.7% among films, against a bar of 2% and 22% for predicting no change", "least_change_taken_as_resolved": "4%"}, "mean coordination number": {"bar": "missed, with an error in a change of 13% (15% among films), against a bar of 10% and 69% for predicting no change", "least_change_taken_as_resolved": "17%"}}}, "atoms_in_the_cell": {"B": 12, "O": 66, "Si": 24}, "density_g_per_cm3": 2.021, "youngs_modulus_gpa": 41.194, "mean_coordination": 3.639, "mean_bond_length_angstrom": 1.55, "formation_energy_ev_per_atom": -2.841, "static_dielectric_constant": 3.464, "refractive_index": 1.442, "tauc_gap_ev": 8.585, "bulk_modulus_gpa": 19.691, "shear_modulus_gpa": 17.89, "electronic_dielectric_constant": 2.058, "hse06_gap_between_levels_at_gamma_ev": 7.512, "failures": [], "structure_from_the_learned_potential": {"cubic_cell_side_angstrom": 11.453, "positions_angstrom": {"B": [[5.336, 9.824, 1.447], [0.059, 4.553, 10.747], [2.636, 5.396, 2.109], [3.325, 1.898, 3.774], [10.168, 10.619, 8.127], [6.362, 5.348, 7.003], [3.411, 1.263, 9.375], [10.315, 5.254, 4.515], [1.149, 9.659, 3.388], [0.539, 2.438, 7.969], [10.3, 0.459, 10.274], [1.124, 10.654, 7.322]], "O": [[0.233, 1.585, 5.068], [1.842, 0.013, 6.489], [3.749, 2.486, 8.855], [2.373, 4.2, 1.53], [0.458, 8.504, 3.132], [9.813, 5.526, 3.273], [10.714, 3.994, 4.847], [6.67, 10.679, 8.92], [11.0, 2.091, 8.591], [1.858, 1.782, 0.868], [4.536, 7.259, 4.496], [8.146, 3.639, 10.607], [8.76, 5.488, 0.848], [5.23, 6.099, 6.792], [7.253, 8.817, 4.128], [2.129, 1.063, 9.793], [9.494, 1.915, 3.716], [10.929, 6.887, 1.288], [4.199, 9.219, 0.993], [8.113, 6.159, 9.792], [9.181, 1.218, 10.393], [2.125, 10.686, 0.165], [10.376, 5.059, 10.223], [1.604, 2.813, 7.336], [1.259, 4.895, 10.181], [0.37, 5.438, 7.695], [11.225, 10.742, 7.272], [3.925, 5.844, 2.222], [5.657, 10.942, 4.282], [6.333, 3.988, 7.037], [6.627, 1.601, 10.045], [5.348, 11.176, 1.692], [7.049, 1.36, 3.09], [6.688, 9.789, 6.454], [7.513, 8.293, 8.487], [6.028, 1.368, 7.489], [2.285, 9.956, 2.677], [1.91, 7.197, 8.914], [1.775, 8.16, 0.85], [6.45, 9.062, 1.644], [2.602, 0.826, 4.138], [1.804, 9.716, 8.059], [4.382, 0.321, 9.43], [0.335, 2.823, 2.734], [5.091, 4.701, 4.245], [11.325, 0.64, 11.165], [3.954, 3.256, 6.343], [8.235, 2.534, 8.201], [0.587, 7.832, 6.716], [7.655, 2.255, 5.579], [2.885, 3.182, 4.042], [3.235, 7.878, 6.738], [7.555, 5.971, 7.209], [1.612, 6.171, 2.593], [2.972, 5.497, 5.496], [0.029, 3.72, 0.364], [8.207, 11.237, 4.798], [10.357, 10.813, 9.459], [4.533, 1.732, 3.192], [6.385, 6.64, 2.805], [9.782, 7.098, 7.879], [8.971, 10.303, 7.578], [0.682, 10.514, 4.331], [10.4, 6.225, 5.468], [2.926, 4.89, 8.225], [8.654, 7.718, 2.227]], "Si": [[6.96, 10.189, 4.922], [8.12, 1.34, 4.315], [5.91, 0.644, 8.955], [7.078, 2.548, 7.059], [5.638, 0.562, 3.048], [7.472, 9.771, 7.868], [8.252, 6.875, 8.352], [3.11, 3.382, 7.701], [0.833, 7.436, 1.957], [9.523, 6.394, 1.936], [10.988, 6.611, 6.919], [8.103, 2.248, 9.81], [8.838, 5.075, 10.745], [1.581, 5.617, 8.776], [1.901, 8.174, 7.615], [1.315, 0.399, 5.0], [3.998, 6.72, 5.936], [7.164, 8.072, 2.702], [2.62, 9.52, 1.142], [1.149, 3.144, 1.387], [1.476, 0.646, 11.225], [10.915, 2.59, 4.061], [4.993, 6.121, 3.404], [3.749, 4.148, 5.005]]}}, "structure_relaxed_by_dft": {"cubic_cell_side_angstrom": 11.518, "positions_angstrom": {"B": [[5.361, 9.934, 1.474], [0.035, 4.577, 10.8], [2.629, 5.329, 2.069], [3.226, 1.795, 3.985], [10.015, 10.748, 8.397], [6.46, 5.314, 7.003], [3.569, 1.272, 9.424], [10.415, 5.251, 4.491], [1.197, 9.687, 3.535], [0.61, 2.323, 7.863], [10.246, 0.867, 10.234], [1.018, 10.596, 7.694]], "O": [[0.075, 1.49, 5.012], [1.289, 0.108, 6.83], [3.844, 2.492, 8.863], [2.429, 4.079, 1.58], [0.666, 8.438, 3.334], [9.891, 5.59, 3.273], [10.764, 3.956, 4.758], [6.79, 10.719, 8.93], [11.1, 1.966, 8.417], [1.752, 1.762, 0.711], [4.531, 7.221, 4.448], [7.926, 3.987, 10.552], [8.877, 5.6, 0.855], [5.361, 6.093, 6.717], [7.177, 8.8, 4.153], [2.275, 0.994, 9.763], [9.468, 1.924, 3.599], [10.977, 7.101, 1.382], [4.159, 9.411, 1.096], [8.335, 6.507, 9.925], [9.544, 1.978, 10.614], [2.048, 10.723, 0.114], [10.388, 5.014, 10.266], [1.687, 2.787, 7.311], [1.226, 4.905, 10.196], [0.389, 5.453, 7.711], [11.329, 10.43, 8.257], [3.89, 5.859, 2.171], [5.633, 10.969, 4.244], [6.439, 3.963, 6.845], [6.921, 1.573, 10.145], [5.503, 11.292, 1.663], [6.9, 1.52, 3.231], [6.729, 9.975, 6.42], [7.519, 8.327, 8.324], [6.199, 1.414, 7.611], [2.152, 10.191, 2.679], [1.959, 7.187, 8.927], [1.815, 8.238, 0.966], [6.419, 9.089, 1.664], [2.597, 0.789, 4.63], [2.028, 9.712, 7.985], [4.599, 0.406, 9.585], [0.344, 2.7, 2.697], [5.047, 4.651, 4.164], [11.426, 0.52, 10.825], [4.04, 3.271, 6.371], [8.337, 2.732, 8.268], [0.662, 7.84, 6.737], [7.875, 2.133, 5.677], [2.823, 3.114, 4.152], [3.338, 7.823, 6.759], [7.619, 5.861, 7.452], [1.552, 6.068, 2.491], [3.01, 5.477, 5.518], [0.046, 3.833, 0.417], [8.211, 11.253, 4.595], [9.565, 11.485, 9.443], [4.304, 1.55, 3.201], [6.368, 6.633, 2.755], [9.852, 7.136, 7.812], [9.085, 10.252, 7.529], [0.749, 10.437, 4.579], [10.565, 6.195, 5.461], [2.944, 4.87, 8.26], [8.644, 7.771, 2.281]], "Si": [[6.956, 10.236, 4.856], [8.131, 1.341, 4.285], [6.129, 0.66, 9.064], [7.23, 2.572, 7.089], [5.583, 0.582, 3.066], [7.534, 9.84, 7.806], [8.347, 6.959, 8.375], [3.172, 3.373, 7.717], [0.882, 7.466, 2.042], [9.591, 6.504, 1.976], [11.098, 6.635, 6.914], [8.205, 2.541, 9.889], [8.873, 5.265, 10.802], [1.599, 5.611, 8.793], [2.002, 8.153, 7.612], [1.175, 0.339, 5.239], [4.076, 6.683, 5.918], [7.128, 8.079, 2.706], [2.57, 9.66, 1.189], [1.143, 3.109, 1.361], [1.471, 0.615, 11.123], [10.915, 2.54, 3.987], [4.975, 6.087, 3.344], [3.751, 4.113, 5.014]]}}, "run_times": ["melt and quench on the learned potential PET-MAD-S 1.6, 4 runs (97 to 102 atoms): 2,838 to 7,088 s each on 4 vCPUs (AMD EPYC, Intel Xeon).", "r²SCAN+rVV10 relaxation in VASP, 6 runs (97 to 102 atoms): 223 to 1,832 s each on 16 vCPUs (AMD EPYC, Intel Xeon).", "r²SCAN response to a field in VASP, 4 runs (97 to 102 atoms): 559 to 1,445 s each on 16 vCPUs (AMD EPYC, Intel Xeon).", "r²SCAN response to a field in VASP (again, by damped steps, as the Born charges had missed their sum rule), 3 runs (97 to 102 atoms): 922 to 1,291 s each on 16 vCPUs (AMD EPYC, Intel Xeon).", "r²SCAN+rVV10 force constants in VASP, 4 runs (97 to 102 atoms): 431 to 1,774 s each on 16 vCPUs (AMD EPYC, Intel Xeon).", "r²SCAN+rVV10 elastic constants in VASP, 6 runs (97 to 102 atoms): 643 to 1,110 s each on 16 vCPUs (AMD EPYC, Intel Xeon).", "HSE06 levels in VASP, 4 runs (97 to 102 atoms): 81 to 156 s each on 16 vCPUs (AMD EPYC).", "r²SCAN optical spectrum in VASP, 4 runs (97 to 102 atoms): 395 to 621 s each on 16 vCPUs (AMD EPYC, Intel Xeon).", "melt and quench on the learned potential PET-MAD-S 1.6 (with VASP's single points, to correct its pressure), 2 runs (97 to 102 atoms): 2,573 to 3,877 s each on 4 vCPUs (Intel Xeon)."]}